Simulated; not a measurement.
{"formula": "Mn2Pd3Pt4", "space_group": "C2/m", "property": "magnetic ground state among collinear orders", "method": {"name": "r²SCAN", "program": "dft", "known_error": "On metals of V to Ni other than oxides and halides in our tests, it told rightly whether a magnet has a net moment or is an antiferromagnet in 82 of 96, made strong magnets' net moments 14% too large on average, and gave moments to 13 of 22 that have no magnetic order. Its competing phases and elements may have used any of our builds. Put on one zero, their energies agreed within 0.13 meV per atom in nine of ten, but about one magnetic run in fifty ended in another state."}, "notes": ["The moments are spins alone, and a site's is that within a sphere whose radius is about 0.4 of its atom's shortest bond.", "A label such as Pd2 counts that element's sites, in the structure's order.", "The values with spin–orbit coupling rest on a further run, with no atom moved and the spins started along c. All the others leave it out.", "Plain r²SCAN's moments in the antiferromagnetic metals that we tested were about right where the measured ones are large, but 1 to 2 μB too high where those are about 2 μB or less. Plain r²SCAN also gives moments, small or large, to many metals that have no magnetic order."], "caution": "Some of these results are doubtful; see the notes after them.", "structure": {"cell": {"a": 8.748, "b": 3.931, "c": 8.267, "beta": 108.74}, "sites": [["Mn", "4i", 0.335, 0, 0.7789], ["Pd", "2a", 0, 0, 0], ["Pd", "4i", 0.3325, 0, 0.4474], ["Pt", "4i", 0.0039, 0, 0.6693], ["Pt", "4i", 0.3324, 0, 0.1094]], "relaxed_in": "r²SCAN", "starting_structure": "a calculated one from the Alexandria database"}, "values": {"magnetic_order": "antiferromagnetic", "kind_of_order_is_decided_in_this_method": true, "net_moment_μB_per_formula_unit": 0.0, "site_moments_μB": {"Mn": [4.1, -4.1], "Pd2": [0.05, -0.05], "Pt1": [0.07, -0.07], "Pt2": [0.03, -0.03]}, "with_spin_orbit": {"sizes_of_spin_moments_μB": {"Mn": 4.08}}, "without_it_on_the_same_k_points": {"sizes_of_spin_moments_μB": {"Mn": 4.1}}, "list_of_orders": [{"order": "the ground state's order (spins opposed in all of the Mn–Mn pairs at 3.85 Å, all at 4.79 Å and 1/3 at 4.81 Å)", "energy_meV_per_magnetic_atom": -80}, {"order": "spins opposed in half of the Mn–Mn pairs at 3.85 Å, all at 4.79 Å and 2/3 at 4.81 Å", "energy_meV_per_magnetic_atom": -80}, {"order": "spins opposed in none of the Mn–Mn pairs at 3.85 Å, all at 4.79 Å and all at 4.81 Å", "energy_meV_per_magnetic_atom": -79}, {"order": "spins opposed in none of the Mn–Mn pairs at 3.85 Å, all at 4.79 Å and 2/3 at 4.81 Å", "energy_meV_per_magnetic_atom": -72}, {"order": "parallel spins", "energy_meV_per_magnetic_atom": 0}]}, "ground_state": {"method": "r²SCAN", "program": "dft", "energy_above_hull_meV_per_atom": 25}, "notes_on_the_results": {"notes": ["By their coarse meshes of k-points, the list's energies can be several meV off.", "Spins are opposed in all of the Mn–Mn pairs at 3.86 Å and in none at 3.93 Å. The spins form alternating (001) layers, 3.5 to 4.4 Å apart.", "This is the lowest state found from 13 collinear starts. The list's distances and energies, per Mn, are from rougher runs with fewer k-points, on the structure relaxed from parallel spins. With the two compared states relaxed and with the full k-points, this state lies 80 meV per Mn below parallel spins. The list leaves out further states, from −70 up.", "By our own fit to the orders' energies, the couplings compete. So a non-collinear order, which this search leaves out, may be lower."]}}